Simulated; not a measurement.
{"formula": "Al4Sb3As", "space_group": "P-43m", "property": "barrier to an ion's migration", "of": {"ion": "Al", "charge": 3, "mechanism": "interstitial", "path": "the easiest"}, "method": {"name": "r²SCAN+rVV10 in a supercell, on paths from nudged elastic bands in the learned potential PET-MAD", "program": "The DFT code, with UPET 0.3.1 and ASE 3.30 for the paths", "known_error": "For insulators' own interstitials we have compared only four barriers with measurements, and plain r²SCAN was 0.2 to 0.4 eV too low for F in three fluorites, and 0.06 for Ag in AgBr."}, "notes": ["The values leave out spin–orbit coupling.", "The remaining notes are on the crystal's structure and ground state.", "Without spin–orbit coupling, a narrow gap in r²SCAN+rVV10 of a compound of Sb, Te, Hg or Tl can be too wide as well as too narrow.", "With spin–orbit coupling a gap in r²SCAN+rVV10 is usually too narrow, so it needn't be nearer the real one than the gap without."], "caution": "Some of these results are doubtful; see the notes after them.", "values": {"barrier_eV": null}, "structure": {"cell": {"a": 6.035}, "sites": [["Al", "4e", 0.2402, 0.2402, 0.2402], ["Sb", "3c", 0, 0.5, 0.5], ["As", "1a", 0, 0, 0]], "relaxed_in": "r²SCAN+rVV10", "starting_structure": "an ordered model of a disordered alloy, made by putting other elements into a structure from the Materials Project or the Crystallography Open Database and relaxing it with the learned potential PET-OMat"}, "ground_state": {"method": "r²SCAN+rVV10", "program": "dft", "energy_above_hull_meV_per_atom": 25, "magnetic_order": "none"}, "notes_on_the_results": {"notes": ["No barrier is given, since with the charge of Al as a simple ion, the supercell of one of the interstitial's forms has an empty level that is no higher than the top of the crystal's valence band, so the interstitial wouldn't keep that charge in r²SCAN+rVV10.", "The search ran in the learned potential PET-MAD, in a supercell of 64 atoms that repeats every 12.1 Å, with the crystal's lattice held. The interstitial is made by adding Al³⁺, against a uniform background charge. A real interstitial may take a lower charge than that.", "As the potential relaxes it, without DFT, the interstitial can rest in several forms. Form A is at (0.50, 0.50, 0.50), with 4 Al at 2.83 Å and 6 Sb at 3.03 Å. Form B, which is 0.46 eV higher, is at (0.00, 0.00, 0.50), with 4 Al at 2.71 Å, 2 As at 3.00 Å and 4 Sb at 3.07 Å. Form C, which is 0.44 eV higher, is at (0.25, 0.25, 0.75), with 1 As at 2.56 Å and 3 Sb at 2.70 Å.", "Energies are counted from the interstitial's lowest form, and the potential's values, with the same correction for the cell's size, are in brackets. Those, and the lengths of the hops, come from structures that the potential relaxed and DFT didn't. The interstitial's hop calculated in r²SCAN+rVV10 is one from form A to form B, in which 2 atoms move together, by 2.70 and 2.57 Å, with its saddle at 1.17 eV (1.19).", "The potential's own energies, on structures that it relaxed and DFT didn't, give 1.19 eV. Taken as they stand, DFT's give a path in all three directions at 1.17 eV, which includes 0.00 eV for the cell's size, from structures that the potential relaxed and DFT didn't. That figure fails a check, so it may be far off, and doesn't count as a value.", "In the supercell the potential has 1.19 eV for the saddle that limits its own easiest path, and on the same structures, with no atom moved, a second potential, PET-OMat, has 0.92 eV."]}, "run_times": {"this_property": ["The learned potential PET-MAD, relaxations and nudged elastic bands for an interstitial's hops (65 atoms, at least 4 paths, minima and saddles relaxed again with 257 atoms): 82 s on 16 vCPUs (Intel Xeon).", "The learned potential PET-MAD, finite-difference Hessian to precondition DFT's steps, 2 runs (65 atoms): 45 to 46 s each on 4 vCPUs (Intel Xeon).", "r²SCAN+rVV10 single point, 7 runs (65 atoms, 1 k-point, charged cell): 31 to 34 s each on 4 vCPUs (AMD EPYC), summing to 3.8 min.", "Together these used 43 vCPU-minutes."]}}